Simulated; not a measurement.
{"formula": "RbReO4", "space_group": "I4_1/a", "property": "relaxed structure and formation energy", "method": {"name": "r²SCAN", "program": "our DFT code", "known_error": "On oxides and halides in our tests, it missed measured formation enthalpies by 0.07 eV per atom and volumes by 1% on average. Its competing phases and elements may have used one too. Put on one zero, their energies agreed within 0.13 meV per atom in nine of ten, but about one magnetic run in fifty ended in another state."}, "notes": ["A learned potential took the relaxation's first steps, and DFT finished it. No distortion of lower symmetry was looked for, except any that an order of spins or orbitals brings, so the crystal may be unstable against one.", "The values with spin–orbit coupling rest on a further run, with no atom moved. All the others leave it out. In our tests on six compounds, our DFT code and VASP differed by 0.01 eV per atom on average in the coupling's effect on the formation energy.", "The hull is built from a list of measured and predicted phases of these elements, in the same method. Most of those were relaxed by a learned potential and then loosely by DFT, which in a few left the potential's cell as it was.", "In our tests the cohesive energies of 22 transition metals missed by 0.4 eV per atom on average, and a compound carries its elements' errors in proportion.", "The formation energy is relative to bcc Rb, hcp Re and O₂ molecules.", "The gap in r²SCAN is typically 20 to 30% too narrow, by our tests."], "structure": {"origin_choice": 2, "cell": {"a": 5.89, "c": 12.98}, "sites": [["Rb", "4a", 0, 0.25, 0.125], ["Re", "4b", 0, 0.25, 0.625], ["O", "16f", 0.1181, 0.0399, 0.7012]], "relaxed_in": "r²SCAN", "before_relaxation": {"source": "a calculated one from the Materials Project", "space_group": "I4_1/a", "origin_choice": 2, "cell": {"a": 5.879, "c": 13.027}, "sites": [["Rb", "4a", 0, 0.25, 0.125], ["Re", "4b", 0, 0.25, 0.625], ["O", "16f", 0.1174, 0.0368, 0.7015]]}}, "values": {"formation_energy_eV_per_atom": -2.05, "energy_above_hull_meV_per_atom": 0, "cohesive_energy_eV_per_atom": 5.33, "band_gap_eV": 4.73, "gap_is_direct": true, "least_direct_gap_eV": 4.73, "density_g_per_cm3": 4.95, "volume_Å3_per_atom": 18.76, "magnetic_order": "none", "formation_energy_with_spin_orbit_eV_per_atom": -2.039, "band_gap_with_spin_orbit_eV": 4.7, "least_direct_gap_with_spin_orbit_eV": 4.7, "dimensions_of_bonding": 3, "is_polar": false, "nearest_neighbours_Å": {"Re–O": 1.73, "Rb–O": 2.91}, "neighbours": {"Rb": "8 O (4 at 2.91 and 4 at 2.99 Å) [distorted RbO₈ triangular dodecahedron]", "Re": "4 O at 1.73 Å [ReO₄ tetrahedron]", "O": "1 Re at 1.73 Å and 2 Rb at 2.91 and 2.99 Å"}, "lowest_mixture_of_other_formulas": [{"formula": "Rb4Re2O9", "space_group": "C2/c", "share_of_atoms": 0.625, "formation_energy_eV_per_atom": -2.002, "structure_is_by_analogy": true}, {"formula": "Re2O7", "space_group": "P2_12_12_1", "share_of_atoms": 0.375, "formation_energy_eV_per_atom": -1.64, "structure_is_from": "the Materials Project"}], "energy_above_that_mixture_meV_per_atom": -184}, "measured": ["The measured enthalpy of formation is −1.914 eV per atom, taken here to be of the form with space group I4_1/a (Johnson, Journal of the Chemical Society, Dalton Transactions, 1990).", "A measured enthalpy of formation is usually for about 298 K, and from the elements in their standard states. It includes zero-point motion and the heat that the compound and its elements take up from 0 K, which a calculated formation energy leaves out.", "Measured: density 4.99 g/cm³ (H0_4).", "Measured: formation enthalpy -256.9 kcal/mol (298 K)."], "repeats": [{"of": "relaxation and ground state", "report": ["VASP relaxed RbReO₄ again in r²SCAN, from our DFT code's structure but with its own starting spins, with VASP's own PAW files and energies of the elements. Our DFT code's values are in brackets.", "It has space group I4_1/a, with a = 5.896 Å (5.890 Å), c = 13.009 Å (12.980 Å), and no atom shifted by more than 0.004 Å within the cell.", "Formation energy: −2.049 eV per atom (−2.050).", "Volume: 18.84 Å³ per atom (18.76).", "Gap: 4.71 eV (4.73)."], "run_times": {"this_calculation": ["The learned potential PET-OMat, finite-difference Hessian to precondition DFT's relaxation (12 atoms): 10 s on 4 vCPUs (AMD EPYC)."]}}], "notes_on_the_results": {"notes": ["Another structure of this formula, one built by analogy with a form of CsReO₄, in space group Pnma, lies 11 meV per atom above the crystal.", "The relaxed crystal is itself among the listed phases, one from the Materials Project, and the Materials Project or the COD lists a sample in its space group.", "No moments survive from a start with parallel spins.", "The band gap is direct, at Γ."]}, "run_times": {"relaxation_and_ground_state": ["Our DFT code, r²SCAN single point, 3 runs (12 atoms): from 4 s (32 k-points) to 17 s (4×4×4 k-mesh, spin-polarised) on 4 vCPUs (Intel Xeon), summing to 31 s.", "Our DFT code, r²SCAN relaxation (12 atoms, 4×4×4 k-mesh, 5 steps): 9 s on 4 vCPUs (Intel Xeon 6975P-C).", "Our DFT code, r²SCAN single point with band energies, 2 runs (12 atoms, 4×4×4 k-mesh): 5 s (bands at 3 k-points) and 17 s (bands at 62 k-points) on 4 vCPUs (Intel Xeon).", "Our DFT code, r²SCAN+SOC single point with band energies (12 atoms, 32 k-points, bands at 9 k-points): 14 s on 4 vCPUs (Intel Xeon 6975P-C).", "Together these used 5.1 vCPU-minutes."]}}